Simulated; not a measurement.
{"step": "H in the O vacancy → the vacancy + H on a nearby anion, in a cell of charge +1", "site": "a vacancy of O", "place": "1.8 Å into the amorphous HfO₂ from interface 2, amorphous InGaZn₄O₇ over amorphous HfO₂", "stack": "amorphous HfO₂ on amorphous InGaZn₄O₇", "series": ["the reactions of one O vacancy (at O108, a vacancy of O) in a stack of amorphous HfO₂ on amorphous InGaZn₄O₇, by the reagent", "the step H in the O vacancy → the vacancy + H on a nearby anion, in a cell of charge +1, at the O vacancy of amorphous HfO₂ in a stack of amorphous HfO₂ on amorphous InGaZn₄O₇, by its depth at interface 2, amorphous InGaZn₄O₇ over amorphous HfO₂"], "model": "The clean cell has 263 atoms and is 11.0 × 11.0 Å in the plane. It repeats 14 Å of amorphous InGaZn₄O₇ and 12 Å of amorphous HfO₂, with no vacuum. The periodic stack has 14 Å of amorphous InGaZn₄O₇ and 12 Å of amorphous HfO₂, with two abrupt interfaces and no hydrogen. Both glasses were melted and quenched together, with walls to keep their cations from mixing, on the learned potential NEP89, and then annealed on the learned potential PET-MAD, while a restraint kept the layers from polarising along the normal. This one was chosen from 10 that r²SCAN relaxed, by their energies, gaps, built-in fields and odd coordinations. r²SCAN aged it by keeping whichever of 560 local disturbances lowered it, and relaxed its atoms and its period at a fixed area. It is one model of many possible local structures.", "method": "Plane-wave PAW DFT in our DFT code, with waves that fade out about a cutoff of 510 eV and end at 561, the one k-point (¼, ¼, ¼) and 0.01 eV of Gaussian smearing. A model of springs sketched routes for this step, with its possible partners and the sides from which they meet. A learned potential followed those, and proposed 4 routes. The meta-GGA r²SCAN took a single point at each one's top, and relaxed the ends of each, with all atoms free in a fixed lattice. It ran a climbing-image nudged elastic band of five inner images on 1 of them. The values in the screened hybrid HSE06 and the double range-separated hybrid HISS are single points on r²SCAN's structures. A charge's periodic images are removed by this study's own solution of Komsa and Pasquarello's model for layered dielectrics. A band edge is the bulk's in the same functional, lined up by the potential in its layer. Every functional's start, top and end were solved with a search for lower electronic states. This is one step at one site of one model, and another mechanism can be lower. The energies have no vibrations, tunnelling or temperature.", "known_errors": "Against 10 measured activation energies of H₂'s reaction with dangling bonds and of the H's loss, with zero-point terms, HSE06 was 0.35 eV off on average (16% of their size). That missed our marks, but beat predicting no change between like cases. The others' mean misses were: HISS 0.36 eV (17%), r²SCAN 0.39 eV (18%). At the Si and Ge of a channel, its barriers counted from H₂ in the gas were on average 0.33 eV too low (21%), and its energies to free an H atom 0.48 eV too high (18%). Some of the measured barriers count from H₂ dissolved in the oxide, which could move that first error by 0.1 eV (6%) either way. Those are all in Si, SiGe, SiC or SiO₂, and no other material's, passivant's or step's energy was checked. In 162 cases drawn at random, a wider search from another seed found a top over 0.1 eV lower in r²SCAN for 11, by up to 1.05 eV (65% of its barrier). In 124 cases, VASP's r²SCAN barrier on the same structures differed by 0.01 eV on average (0.9%).", "notes": ["The hybrids' values are single points on r²SCAN's path.", "In r²SCAN another route's end, with the products placed otherwise, lies 0.21 eV under this one's, so the barrier from there is that much higher.", "In HSE06, HISS and r²SCAN the top has an electron in the stack's own bands, or on atoms further from the site. Its energy then may depend on this thin cell, so no barrier or reaction energy uses it."], "conventions": "The reaction energy is the end's less the start's. Each is this route's own local minimum, with the reactants or the products side by side, and their lowest form can lie well under it. Atoms keep their numbers in the clean stack, but for added ones and the site's own H, which follow those, and z runs across the layers. Each near atom is given in one periodic image, so a bond may cross the cell's edge. An IAO charge is an atom's charge in our DFT code's intrinsic atomic orbitals. This thin cell's gap is wider than the bulk's, so it can hold a carrier on atoms that it would leave in a thick layer.", "bonds_in_r²SCAN": {"broken": ["Ga3–O67", "In18–O257", "Zn41–O257", "Zn45–O242", "Hf146–H264", "Hf178–O237", "Hf183–H264"], "formed": ["In18–Zn45", "Hf179–O257", "O257–H264"]}, "reaction_energy_eV": {"HSE06": -0.44, "HISS": -0.35, "r²SCAN": -0.36}, "agreement_of_the_functionals": {"all_give_the_reaction_energy_one_sign": true}, "paths": {"r²SCAN": {"note": "These energies are of the electronic state that the band followed. With the atoms unmoved, the search for lower states lowered the top by 0.13 eV. Only the start, top and end were searched.", "distance_along_it_angstrom": [0.0, 1.5, 1.89, 2.78, 4.19, 5.08, 5.87], "uncorrected_energy_eV": [0.0, 0.39, 0.51, 1.96, -0.25, -0.31, -0.35], "lengths_angstrom": {"Ga3–O67": [2.24, 2.23, 2.23, 2.19, 2.37, 2.73, 2.71], "In18–Zn45": [3.19, 3.15, 3.14, 3.21, 2.75, 2.71, 2.69], "In18–O257": [2.15, 2.13, 2.12, 2.18, 2.79, 3.01, 3.25], "Zn41–O257": [2.11, 2.05, 2.02, 2.33, 3.27, 3.45, 3.55], "Zn45–O242": [2.05, 2.03, 2.04, 2.09, 2.21, 2.22, 2.38], "Hf146–H264": [2.16, 2.26, 2.49, 3.26, 3.4, 3.2, 3.06], "Hf178–O237": [2.53, 3.31, 3.51, 3.68, 3.5, 3.13, 2.94], "Hf179–O257": [4.04, 3.95, 3.95, 3.78, 3.21, 2.97, 2.55], "Hf183–H264": [1.99, 1.9, 1.87, 2.03, 2.64, 2.65, 2.73], "O257–H264": [2.62, 2.48, 2.4, 1.41, 0.98, 0.97, 0.97]}}}, "hydrogen's_vibrations_in_r²SCAN": {"moving_atoms_with_all_others_held": ["H264"], "harmonic_modes_per_cm": {"start": [794, 1024, 1382], "top": ["1212i", 543, 1205], "end": [639, 767, 3563]}, "zero_point_energy_to_add_eV": {"barrier": {"H": -0.09, "D": -0.064}, "reverse_barrier": {"H": -0.2, "D": -0.141}, "reaction_energy": {"H": 0.11, "D": 0.078}}}, "electrons_in_HSE06": {"gap of amorphous InGaZn₄O₇, eV": 2.47, "start": {"iao_charges": {"H264": -0.33, "Hf183": 1.45, "Hf146": 1.52, "Hf179": 1.51, "O257": -1.06}}, "top": {"iao_charges": {"H264": 0.04, "Hf183": 1.41, "Hf146": 1.56, "Hf179": 1.51, "O257": -0.96}, "hirshfeld_spins": {"H264": 0.26, "Hf183": 0.2, "O257": 0.2}}, "end": {"iao_charges": {"H264": 0.39, "Hf183": 1.48, "Hf146": 1.55, "Hf179": 1.54, "O257": -0.84}, "localised orbitals over the valence edge of amorphous InGaZn₄O₇": [{"eV": 1.39, "spin": "both", "filling": 1.0, "largest_shares": {"In18": 0.24, "Zn45": 0.19, "O249": 0.07, "O126": 0.06}}]}}, "ends_in_r²SCAN": {"start": [{"atom": "H264", "bonds_angstrom": {"Hf183": 1.993, "Hf146": 2.158}, "bond_angles_degrees": [108.4]}, {"atom": "Hf183", "bonds_angstrom": {"O120": 1.96, "H264": 1.993, "O244": 2.075, "O133": 2.101, "O186": 2.12, "O257": 2.256}}, {"atom": "Hf146", "bonds_angstrom": {"O211": 2.04, "O72": 2.095, "O133": 2.115, "H264": 2.158, "O135": 2.205, "O237": 2.271, "O212": 2.38, "O224": 2.422}}, {"atom": "Hf179", "bonds_angstrom": {"O209": 2.011, "O242": 2.025, "O229": 2.067, "O253": 2.068, "O237": 2.177, "O198": 2.542}}, {"atom": "O257", "bonds_angstrom": {"Zn45": 1.933, "Zn41": 2.105, "In18": 2.147, "Hf183": 2.256}, "bond_angles_degrees": [90.7, 102.9, 107.5, 108.0, 118.3, 127.0]}], "end": [{"atom": "H264", "bonds_angstrom": {"O257": 0.969}}, {"atom": "Hf183", "bonds_angstrom": {"O120": 1.937, "O133": 2.017, "O186": 2.019, "O257": 2.067, "O244": 2.087}}, {"atom": "Hf146", "bonds_angstrom": {"O211": 2.03, "O72": 2.054, "O135": 2.12, "O237": 2.134, "O133": 2.135, "O224": 2.399, "O212": 2.453}}, {"atom": "Hf179", "bonds_angstrom": {"O242": 2.027, "O209": 2.044, "O253": 2.099, "O229": 2.117, "O237": 2.184, "O198": 2.36, "O257": 2.548}}, {"atom": "O257", "bonds_angstrom": {"H264": 0.969, "Hf183": 2.067, "Zn45": 2.275, "Hf179": 2.548}, "bond_angles_degrees": [82.3, 90.8, 105.5, 115.9, 124.0, 129.3]}]}, "near_atoms_in_r²SCAN_angstrom": {"start": {"H264": [1.07, -0.16, -1.03], "O257": [0.36, -0.49, 1.46], "Hf183": [0.46, -1.91, -0.29], "O263": [-2.03, 1.42, 0.34], "O237": [2.79, -0.26, -2.65], "In18": [-1.38, 0.53, 2.2], "Zn45": [1.75, 0.84, 1.66], "O211": [-1.04, 0.93, -2.41], "O133": [-0.42, -1.71, -2.18], "O242": [2.41, 1.88, 0.03], "O197": [-2.59, -1.02, 1.5], "O120": [-1.16, -2.97, -0.05], "O255": [0.14, 3.16, -0.79], "Hf146": [0.57, -0.1, -3.13], "Hf151": [-1.62, 2.54, -1.34], "O244": [1.57, -2.89, 1.17], "Zn41": [0.8, -2.06, 2.79], "Hf179": [3.6, 0.44, -0.75], "O224": [1.44, 2.16, -2.98], "O198": [3.56, 0.05, 1.76], "O186": [1.59, -3.24, -1.48], "Hf160": [-2.24, -2.89, -1.89], "O253": [3.61, -1.62, -0.61], "O223": [-0.95, -2.71, 3.38], "O222": [0.92, -0.78, 4.48], "Hf152": [3.17, -2.3, -2.5], "O212": [1.64, -2.05, -3.98], "Hf155": [2.74, -4.3, 0.4], "Hf178": [3.21, 1.8, -4.07], "Ga3": [5.25, -2.93, 5.19], "O67": [4.04, -3.86, 6.82]}, "top, those over 0.1 Å from the start": {"H264": [0.0, 0.0, 0.0], "O257": [0.38, -0.33, 1.32], "Hf183": [0.51, -1.91, -0.44], "O237": [1.93, -0.56, -1.72], "Zn45": [1.8, 0.87, 1.87], "O133": [-0.42, -1.76, -2.3], "O242": [2.36, 1.87, 0.12], "Hf146": [0.5, -0.06, -3.22], "O244": [1.62, -2.81, 1.08], "Hf179": [3.59, 0.39, -0.53], "O186": [1.61, -3.38, -1.53], "O253": [3.86, -1.64, -0.66], "Hf152": [3.14, -2.38, -2.42], "O212": [1.81, -1.95, -3.96], "Hf178": [3.21, 1.91, -4.13]}, "end, those over 0.1 Å from the start": {"H264": [0.53, 0.63, -0.28], "O257": [1.04, -0.15, -0.03], "Hf183": [0.47, -2.09, -0.44], "O237": [2.44, -0.34, -2.33], "In18": [-1.09, 0.6, 2.31], "Zn45": [1.58, 0.8, 1.97], "O242": [2.43, 2.04, 0.12], "O197": [-2.39, -0.92, 1.48], "O120": [-1.16, -3.07, -0.09], "Hf146": [0.54, -0.04, -3.27], "Zn41": [0.9, -2.16, 2.9], "Hf179": [3.46, 0.44, -0.57], "O186": [1.63, -3.33, -1.53], "O222": [0.99, -0.87, 4.55], "O212": [1.72, -2.04, -4.03], "Ga3": [5.38, -2.8, 5.05], "O67": [3.89, -3.93, 7.0]}}, "run_times": ["r²SCAN relaxation in our DFT code (263 atoms): 108 s on 16 vCPUs (AMD EPYC).", "r²SCAN single point with a search for lower states in our DFT code, 4 runs (263 atoms): 173 to 431 s each on 32 vCPUs (AMD EPYC, Intel Xeon).", "sketches of the reaction's routes from a model of springs: 7 s on 2 vCPUs (AMD EPYC).", "searches for saddles and their ends with a learned potential, and not DFT (263 atoms): 104 s on one shared H100.", "r²SCAN single point in our DFT code, 4 runs (263 atoms): 81 to 147 s each on 16 vCPUs (AMD EPYC, Intel Xeon).", "r²SCAN relaxation of a reaction's end in our DFT code, 8 runs (263 atoms): 150 to 646 s each on 16 vCPUs (AMD EPYC, Intel Xeon).", "r²SCAN elastic band in our DFT code (263 atoms): 1,420 s on 32 vCPUs (Intel Xeon).", "HSE06 single point with a search for lower states in our DFT code, 4 runs (263 atoms): 60 to 75 s each on one H200.", "HISS single point with a search for lower states in our DFT code, 4 runs (263 atoms): 78 to 110 s each on one H200.", "r²SCAN displacements of hydrogen in our DFT code, 3 runs (263 atoms): 263 to 278 s each on 16 vCPUs (AMD EPYC)."]}